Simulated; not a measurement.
{"formula": "LaAg(CO3)2", "space_group": "C2/c", "property": "Seebeck coefficient against doping and temperature", "of": {"carriers": "holes"}, "method": {"name": "Boltzmann equation at a constant relaxation time, on r²SCAN's bands with spin–orbit coupling", "program": "The DFT code and BoltzTraP2 26.3.1", "known_error": "In our only tests with gaps over 1 eV in r²SCAN, on three oxides and TiCoSb, whose gaps reach 2.2 eV, it fell short of all 14 measured coefficients, typically by a third."}, "notes": ["BoltzTraP2 interpolated the bands from 91 k-points that symmetry leaves distinct, and misses further points near the edges by about 1 meV.", "Each mass is that of one parabolic band with as many holes and the same conductivity or Seebeck coefficient.", "The values without an axis are for grains of all orientations side by side. In so low a symmetry the axes are the conductivity's principal ones, which are found anew at each doping and temperature.", "While one sign of carrier conducts, the coefficient depends on how the relaxation time changes with energy, and not on its length. The second set of values has scattering in proportion to the density of states, which in doped crystals missed measurements by more, nearly always falling short, and sometimes had the wrong sign.", "Doping only moves the Fermi level in the static crystal's bands, which is crude at 10²¹ per cm³. Phonon drag and polarons are left out, and whether the crystal can be so doped or so heated isn't calculated.", "The remaining notes are on the crystal's structure and ground state.", "r²SCAN puts Cu's and Ag's filled d levels too high, so such a compound's gap is typically 0.8 to 1.5 eV too narrow, and can close."], "caution": "Some of these results are doubtful; see the notes after them.", "structure": {"cell": {"a": 10.209, "b": 8.422, "c": 7.611, "beta": 122.92}, "sites": [["Ag", "4e", 0, 0.0685, 0.25], ["La", "4e", 0, 0.5995, 0.25], ["C", "8f", 0.2433, 0.3719, 0.2931], ["O", "8f", 0.1013, 0.3781, 0.1309], ["O", "8f", 0.151, 0.1992, 0.7146], ["O", "8f", 0.2312, 0.0546, 0.5424]], "relaxed_in": "r²SCAN", "starting_structure": "a calculated one from the Alexandria database"}, "values": {"net_doping_per_cm3": [1e+18, 1e+19, 1e+20, 1e+21], "seebeck_coefficient_microvolt_per_K": {"300 K": [826, 628, 429, 228], "600 K": [835, 637, 438, 235], "900 K": [835, 636, 438, 234]}, "seebeck_coefficient_with_scattering_by_density_of_states_microvolt_per_K": {"300 K": [835, 636, 438, 242], "600 K": [861, 662, 464, 263], "900 K": [859, 661, 462, 260]}, "seebeck_coefficient_by_axis_microvolt_per_K": {"best conducting": {"300 K": [836, 637, 439, 237], "600 K": [842, 643, 444, 241], "900 K": [839, 641, 442, 239]}, "second": {"300 K": [804, 606, 407, 206], "600 K": [821, 622, 423, 220], "900 K": [824, 626, 427, 224]}, "third": {"300 K": [817, 619, 420, 217], "600 K": [824, 626, 427, 223], "900 K": [826, 627, 428, 225]}}, "conductivity_over_relaxation_time_1e18_per_ohm_m_s": {"300 K": [0.0017, 0.017, 0.17, 1.6], "600 K": [0.0011, 0.011, 0.11, 1.1], "900 K": [0.00081, 0.0081, 0.081, 0.77]}, "conductivity_over_relaxation_time_by_axis_1e18_per_ohm_m_s": {"best conducting": {"300 K": [0.0033, 0.033, 0.33, 3.2], "600 K": [0.0023, 0.023, 0.22, 2.2], "900 K": [0.0017, 0.017, 0.17, 1.6]}, "second": {"300 K": [0.0012, 0.012, 0.12, 1.1], "600 K": [0.00068, 0.0068, 0.068, 0.63], "900 K": [0.00047, 0.0047, 0.047, 0.44]}, "third": {"300 K": [0.00068, 0.0068, 0.068, 0.64], "600 K": [0.0004, 0.004, 0.04, 0.38], "900 K": [0.00028, 0.0028, 0.028, 0.26]}}, "fermi_level_below_the_valence_band_top_eV": {"300 K": [-0.21, -0.15, -0.09, -0.03], "600 K": [-0.45, -0.33, -0.21, -0.09], "900 K": [-0.69, -0.52, -0.34, -0.15]}, "conductivity_mass_in_electron_masses": {"300 K": [16, 16, 16, 17], "600 K": [25, 25, 25, 27], "900 K": [35, 35, 35, 37]}, "seebeck_mass_in_electron_masses": {"300 K": [13, 13, 13, 12], "600 K": [7.1, 7.1, 7.0, 6.5], "900 K": [4.7, 4.7, 4.7, 4.3]}, "highest_power_factor_over_relaxation_time_1e10_W_per_m_K2_s": {"300 K": 8.5, "600 K": 5.8, "900 K": 4.2}, "doping_at_that_power_factor_per_cm3": {"300 K": 1e+21, "600 K": 1e+21, "900 K": 1e+21}, "seebeck_coefficient_at_that_power_factor_microvolt_per_K": {"300 K": 228, "600 K": 235, "900 K": 234}, "gap_of_these_bands_eV": 3.64}, "ground_state": {"method": "r²SCAN", "program": "dft", "energy_above_hull_meV_per_atom": 34, "magnetic_order": "none"}, "notes_on_the_results": {"notes": ["The holes are so heavy that they may hop rather than move in bands, which the calculation assumes.", "The bands have a gap of 3.64 eV, against a gap of 3.67 eV without spin–orbit coupling. r²SCAN puts empty f bands too low and filled ones too high, so these results would be unreliable if the narrow f bands of La lay near a band edge, which this calculation doesn't tell.", "Within 0.3 eV of their top, the valence bands have maxima at the zone-boundary point k = (0.5, 0.5, 0) (one valley, shared by 2 bands). Here k is in the reciprocal axes of the conventional cell. Valleys with a barrier of under 15 meV between them count as one.", "The highest power factor is sought among the dopings of 10¹⁷ to 10²¹ per cm³ that give the coefficient the carriers' own sign, and leave the Fermi level within 0.5 eV of the gap. At 300, 600 and 900 K it is still rising at one of those limits."]}, "run_times": {"this_property": ["r²SCAN+SOC single point with band energies, 3 runs (20 atoms, 36 k-points): from 12 s (bands at 5 k-points) to 35 s (bands at 76 k-points) on 16 vCPUs (AMD EPYC), summing to 74 s.", "BoltzTraP2, band interpolation and Boltzmann transport (20 atoms, 21 bands, 91 irreducible k-points): 7 s on 4 vCPUs (AMD EPYC).", "BoltzTraP2, band interpolation and search for valleys (20 atoms, 21 bands, 91 irreducible k-points): 2 s on 4 vCPUs (AMD EPYC).", "Together these used 20 vCPU-minutes."]}}